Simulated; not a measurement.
{"step": "Ru(C6H6)(chd)* → Ru(cyclo[CCHCHCHCHCH])(chd)* + H*", "covered_by": "O*, 12 in the cell, or 7.5 a nm²", "abbreviations": {"chd": "1,3-cyclohexadiene, C6H8", "C6H6": "benzene, C6H6"}, "face": "Ru(0001)", "about": "Part of a network of reactions for the thermal atomic layer deposition of Ru on itself. The slab was cut from the crystal at rev-vdW-DF2's lattice (a = 2.711, c = 4.276 Å), and is 6.4 Å thick, with its lowest 50% of atoms held. In rev-vdW-DF2's tests of this slab with Cl, CO and an adatom, a finer k-mesh than the energies' moved an energy of adsorption by up to 0.01 eV (0.5%), a wider cell (where the site was the same) by 0.01 eV (0.6%), and more held layers by 0.07 eV (3.3%), where the percentages are of those energies' mean size.", "method": "Plane-wave PAW DFT in our DFT code. rev-vdW-DF2 made the structures and vibrations, from starts that learned potentials proposed, and r²SCAN+rVV10, optB88-vdW and RPBE are single points on those structures. optB88-vdW is close kin to rev-vdW-DF2, so their agreement shows little. RPBE has no dispersion, so it binds large fragments too weakly, to the slab and to each other. A star marks what is adsorbed. Energies are electronic, with no zero-point energy unless they say so. PET-MAD ran with D3 dispersion. The slab is Ru100, with its lowest 50 atoms held, in a cell of 1.59 nm² by 27.5 Å, with a dipole correction. Its k-mesh is 2×2 shifted for structures and 3×3 shifted for energies, which are extrapolated from a Gaussian smearing of 0.2 eV. Each energy had a search for lower electronic states. rev-vdW-DF2's also tested for a magnet, and the other methods have spin only where it found one. In a bond or a structure the slab's atoms are marked (s) and the layer's (l), and z is from the slab's highest atom under the layer alone. Atoms count as bonded within 1.22 times the sum of their covalent radii plus 0.1 Å, and hollows of different stacking aren't told apart. Wavenumbers are with the slab held still, so by the reduced mass the stretch of a bond to one of its atoms is too low, by up to about half where that atom is much the lighter. The layer is held still too, so the stretch of a heavy atom's bond to one of its light atoms can be several times too low. The layer's copies are spectators, and whatever the equation names is added to them. Every structure has that same count, which stay whole on the slab but are arranged anew, and its energy is taken against the layer alone, as its own search arranged it, which needn't be the lowest way. What is added can squeeze the spectators into the rest of a small cell, which can cost more than on a wide face at this coverage. Only a metal atom that is added, bare or in a complex, may bond to spectators, and not if one of its ligands is their like. Any other bond to one counts as another species, and so as another step. Whether such a layer would form, or last at a process's temperature, isn't tested here. Each reactant and product is at its lowest found, in a cell of its own with the whole layer. But Ru(C6H6)(chd)* was sought by landing the free molecule, so a lower form may lie behind a barrier. A path may pass through such a form, and the values still count from the given one.", "the_layer_alone_in_rev-vdW-DF2": {"copies_by_their_bonds": {"O to 3 Ru": 12}}, "search": "The learned potential PET-MAD began 18 scans and 40 guesses with the bonds half made, tried tops in 64 further arrangements of the spectators, and refined the lowest. DFT tried 2 of its lowest paths, and a lower one may exist. Moves between sites, of the spectators too, are taken to be faster than the step.", "known_errors": ["Against 15 barriers of small molecules on Ru, Rh, Ir and NiAl, derived from measurements (three are those of functionals that match molecular beams, one of them RPBE), the mean absolute error was 0.41 eV (46% of the mean size) in rev-vdW-DF2, 0.50 (55%) in r²SCAN+rVV10, 0.35 (39%) in optB88-vdW and 0.16 (18%) in RPBE. On average rev-vdW-DF2 put the 7 from the gas 0.56 eV (77%) too low, the 5 splittings on the surface 0.29 eV (31%) too low and the 3 recombinations 0.28 eV (22%) too high. In rev-vdW-DF2, 29 differences between them of over 0.2 eV (0.87 on average) were 58% off, and 86% had the right sign. So rev-vdW-DF2 missed our pass mark (0.2 eV and 25%, with differences under 50% off and 85% right in sign). RPBE met it. Trends between faces are barely tested. No measured case had a halogen, a precursor or a large ligand, or was on Mo or a silicide.", "In all 26 whole reactions that were checked against tabulated enthalpies (of metal halides, carbonyls and RuO₄), all four methods put the way from the gaseous precursor to the film too far uphill, by a mean 1.6 to 1.9 eV a molecule (47% to 57% of the mean size). Their spread doesn't show this error, and how it's shared among the steps is unknown.", "That check is of clean faces. Among spectators only two values were checked, water's binding among O on Ru and CO's barrier to burning among O on Rh (with 0.44 of a layer, against the measured 0.5), and the mean absolute error was 0.18 eV (20% of the mean size) in rev-vdW-DF2, 0.33 (37%) in r²SCAN+rVV10, 0.18 (21%) in optB88-vdW and 0.27 (30%) in RPBE. These are too few for a pass.", "A lower arrangement may exist. A fragment that is no step's reactant has seldom had such a start.", "Of 161 random states and tops on covered faces, a search twice as long from another seed found one lower by over 0.1 eV for 29 (18%), by 1.12 eV at most, and only a higher one for 25. It found one for 1 of the 2 that had none.", "In 14 random cases with no spin in the narrower cells, VASP's r²SCAN+rVV10 gave the saddles' heights over their two ends within 0.008 eV of this program's on average (1.0% of their mean size), and 0.04 eV at worst."], "outcome": "The top is a saddle that was converged on DFT's forces, with a negative curvature along its mode. DFT relaxations from its two sides gave the structures before and after it. Those could stop at 0.05 eV/Å, so either may be a shelf and no true minimum.", "top_above_the_reactants_eV": {"covered": {"rev-vdW-DF2": 0.91, "r²SCAN+rVV10": 1.04, "optB88-vdW": 0.88, "RPBE": 0.85, "range": "0.19 eV, 21% of their mean size (0.16 eV without RPBE)"}, "clean": {"rev-vdW-DF2": 0.69, "r²SCAN+rVV10": 0.74, "optB88-vdW": 0.68, "RPBE": 0.53}}, "top_above_the_free_molecule_eV": {"covered": {"rev-vdW-DF2": -0.51, "r²SCAN+rVV10": -0.72, "optB88-vdW": -0.5, "RPBE": 1.47, "range": "2.19 eV, 274% of their mean size (0.22 eV without RPBE)", "signs": "differ, but only by RPBE's"}, "clean": {"rev-vdW-DF2": -1.06, "r²SCAN+rVV10": -1.41, "optB88-vdW": -0.97, "RPBE": 0.73}}, "rise_of_the_top_from_the_clean_face_eV": {"rev-vdW-DF2": 0.55, "r²SCAN+rVV10": 0.69, "optB88-vdW": 0.47, "RPBE": 0.74, "range": "0.27 eV, 44% of their mean size (0.22 eV without RPBE)", "signs": "agree"}, "rates": {"about": "By transition-state theory, at kT/h over the highest in free energy of the top and the two sides, with no tunnelling, diffusion or count of equivalent paths. Where two fragments meet, a constant is per site, and is to be multiplied by both coverages. The adsorbate's atoms vibrate harmonically on a rigid slab, with imaginary modes and those under 50 cm⁻¹ raised to that, which understates the entropy of what is loosely bound. They leave out the layer's own vibrations and the entropy of its arrangements. The products apart have no energy here, so no rise to them is counted.", "°C": [200, 300, 400], "forward": {"rev-vdW-DF2_zero_point_change_to_the_top_eV": -0.17, "rev-vdW-DF2_prefactor_over_the_top_at_300_°C_per_s": "9.1e+12", "log10_rate_constant_per_s": {"rev-vdW-DF2": [5.0, 6.5, 7.5], "r²SCAN+rVV10": [3.7, 5.4, 6.6], "optB88-vdW": [5.3, 6.7, 7.7], "RPBE": [5.7, 7.0, 8.0], "range": [2.0, 1.6, 1.4], "range_without_RPBE": [1.6, 1.3, 1.1]}}, "from_the_gas": {"about": "Of an ideal gas that is trapped at every collision, and then either leaves or takes this step, on 15 sites a nm². It assumes a free way to where the path begins, which may be a ready hole in the layer, so the real chance may be orders of magnitude lower.", "collisions_per_site_and_s_at_10_Pa": [5000.0, 4600.0, 4200.0], "log10_chance_per_collision_if_the_way_in_is_free": {"rev-vdW-DF2": [0.0, -0.1, -0.2], "r²SCAN+rVV10": [0.0, 0.0, 0.0], "optB88-vdW": [0.0, -0.1, -0.2], "RPBE": [-19.2, -16.6, -14.7], "range": [19.2, 16.6, 14.7], "range_without_RPBE": [0.0, 0.1, 0.2]}}}, "in_rev-vdW-DF2": {"apart": {"Ru(C6H6)(chd)*": "C to 1 Ru (×3)"}, "along_the_path": {"before": {"eV_against_the_top_on_the_structures_mesh": -0.31, "parting_C22–H23_Å": 1.14, "bonded": "C to 1 Ru (×3)"}, "top": {"eV_against_the_top_on_the_structures_mesh": 0.0, "parting_C22–H23_Å": 1.6, "bonded": "C to 1 Ru (×2); C to 3 Ru; H to 1 Ru"}, "after": {"eV_against_the_top_on_the_structures_mesh": -0.64, "parting_C22–H23_Å": 2.58, "bonded": "C to 1 Ru (×2); C to 3 Ru; H to 3 Ru"}}, "at_the_top": {"bonds_to_the_slab_Å": {"C20–Ru(s)": [2.39], "C22–Ru(s)": [2.09, 2.41, 2.42], "H23–Ru(s)": [1.67], "C24–Ru(s)": [2.39]}, "own_bonds_Å": {"Ru1–C2": 2.16, "Ru1–C4": 2.16, "C2–C4": 1.43, "Ru1–C6": 2.19, "C4–C6": 1.43, "C6–C8": 1.52, "C8–C11": 1.54, "Ru1–C14": 2.19, "C2–C14": 1.43, "C11–C14": 1.52, "Ru1–C16": 2.3, "Ru1–C18": 2.25, "C16–C18": 1.42, "Ru1–C20": 2.17, "C18–C20": 1.43, "Ru1–C22": 2.27, "C20–C22": 1.49, "Ru1–C24": 2.17, "C22–C24": 1.49, "Ru1–C26": 2.25, "C16–C26": 1.42, "C24–C26": 1.43}, "bader_charge_e": 0.09, "bader_charges_e": {"Ru1": 0.65, "C2": -0.1, "C4": -0.1, "C6": -0.1, "C8": 0.05, "C11": 0.05, "C14": -0.1, "C16": -0.04, "C18": -0.07, "C20": -0.19, "C22": -0.29, "C24": -0.2, "C26": -0.06}, "work_function_eV": {"the_layer_alone": 6.06, "with_it": 4.75}, "wavenumbers_cm-1": "765i 20 36 41 50 64 117 120 145 156 195 212 294 324 358 363 391 394 400 442 452 519 543 554 580 611 612 766 776 795 823 826 829 841 855 871 877 894 915 924 953 980 980 998 999 1000 1054 1100 1104 1116 1127 1153 1160 1215 1250 1279 1301 1317 1344 1357 1390 1415 1418 1438 1445 1449 1450 1765 2898 2910 2961 2976 3020 3027 3029 3033 3073 3086 3090 3096 3104", "to_the_nearest_spectators_Å": ["H13–O(l) 2.68", "H21–O(l) 2.85", "H10–O(l) 2.89"], "structure_Å": "Ru1 0.00 0.00 3.88; C2 1.07 0.27 5.73; H3 0.83 1.12 6.38; C4 0.32 -0.94 5.79; H5 -0.51 -1.06 6.49; C6 0.64 -1.90 4.78; H7 -0.05 -2.74 4.67; C8 2.07 -2.16 4.35; H9 2.52 -2.89 5.05; H10 2.07 -2.65 3.36; C11 2.88 -0.86 4.30; H12 3.74 -0.90 5.00; H13 3.32 -0.70 3.30; C14 2.02 0.34 4.67; H15 2.46 1.32 4.46; C16 -1.99 1.11 3.52; H17 -2.72 1.52 4.22; C18 -2.10 -0.24 3.11; H19 -2.90 -0.88 3.48; C20 -1.13 -0.81 2.21; H21 -1.10 -1.90 2.12; C22 -0.04 0.01 1.62; H23 1.35 -0.77 1.63; C24 0.09 1.38 2.21; H25 1.04 1.92 2.11; C26 -0.90 1.91 3.10; H27 -0.78 2.93 3.47; Ru(s) -1.59 -0.61 -0.13; Ru(s) 1.11 -0.64 -0.01; Ru(s) -0.26 1.68 -0.13; O(l) 3.90 -2.25 1.20; O(l) -0.29 -4.46 1.18; O(l) 2.46 -4.54 1.20"}}, "notes": ["In RPBE the reactant lies above the free molecule at this structure, so barriers and rates from that state mean little there."], "doubts": ["The barrier to getting through the layer from the gas has no estimate here, and may be what limits this step."], "run_times": ["a search for a fragment's layers with the learned potential PET-MAD (137 atoms): 3,325 s on 16 vCPUs (AMD EPYC).", "anneals by molecular dynamics, and relaxations with a learned potential, and not DFT (112 atoms): 113 s on one shared H100.", "relaxations with a learned potential, and not DFT (112 atoms): 1 s on one shared H100.", "rev-vdW-DF2 relaxation of a slab in our DFT code, 4 runs (112 atoms): 83 to 99 s each on 16 vCPUs (AMD EPYC).", "rev-vdW-DF2 single point on a slab in our DFT code, with a search for lower electronic states, 4 runs (112 to 139 atoms): 66 to 980 s each on 16 vCPUs (AMD EPYC).", "a search for a fragment's poses with the learned potential PET-MAD (127 atoms): 364 s on 16 vCPUs (AMD EPYC).", "a search for a step's saddles with the learned potential PET-MAD, 2 runs (127 to 139 atoms): 897 to 1,759 s each on 16 vCPUs (AMD EPYC).", "a search for a fragment's poses among spectators with the learned potential PET-MAD (139 atoms): 336 s on 16 vCPUs (AMD EPYC).", "rev-vdW-DF2 search for a saddle and its ends in our DFT code, with the learned potential PET-MAD choosing the steps (139 atoms): 3,709 s on 16 vCPUs (Intel Xeon).", "r²SCAN+rVV10 single point on a slab in our DFT code, with a search for lower electronic states, 2 runs (112 to 139 atoms): 411 to 1,228 s each on 16 vCPUs (AMD EPYC, Intel Xeon).", "optB88-vdW single point on a slab in our DFT code, with a search for lower electronic states, 2 runs (112 to 139 atoms): 93 to 168 s each on 16 vCPUs (AMD EPYC).", "RPBE single point on a slab in our DFT code, with a search for lower electronic states, 2 runs (112 to 139 atoms): 111 to 369 s each on 16 vCPUs (AMD EPYC, Intel Xeon).", "rev-vdW-DF2 force constants of an adsorbate by finite differences in our DFT code, 5 runs (139 atoms): 2,008 to 3,732 s each on 16 vCPUs (Intel Xeon)."]}